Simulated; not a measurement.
{"formula": "Au2Zn2Sn", "space_group": "P4/mbm", "property": "optical response and colour of a metal", "method": {"name": "r²SCAN", "program": "dft", "known_error": "In our tests on 21 metals, its reflectance near 633 nm missed the measured one by 4 percentage points in the median, but by 19 to 28 in copper, TiN and AuAl₂, and in an earlier test by 38 in VN."}, "notes": ["The spectrum is that of independent particles, without local fields or spin–orbit coupling. The free electrons' damping isn't calculated, but taken as 0.1 eV. The transitions between bands are smeared by 0.1 eV, and their lifetimes, which would smooth peaks and dips, are left out.", "A reflectance is a flat surface's at normal incidence, and the colour is that of its mirror reflection in daylight. They and ε are means over polarisations. The film is free-standing and has that mean ε, and the sunlight is AM1.5G. The sphere is far smaller than the wavelength, and a value for a range is a mean over photon energy.", "r²SCAN puts the filled d bands of Au too high, so any transitions from them begin too low, in a true metal by some tenths of an eV.", "The lowest plasmon is taken as the first energy at which ε₁ rises through zero with an ε₂ under 2, or under 5 if that zero is sharp. The strongest peak of energy loss can lie far higher. Over 8 eV ε₁ often grazes zero, so the plasmon can be many eV wide, and another zero could have counted. Its energy hasn't been tested against measurement."], "structure": {"cell": {"a": 7.878, "c": 2.916}, "sites": [["Au", "4g", 0.1699, 0.6699, 0], ["Zn", "4h", 0.3745, 0.8745, 0.5], ["Sn", "2a", 0, 0, 0]], "relaxed_in": "r²SCAN", "starting_structure": "a calculated one from the Alexandria database"}, "values": {"unscreened_plasma_energy_of_free_electrons_eV": 7.3, "least_unscreened_plasma_energy_over_polarisations_eV": 7.17, "polarisation_of_plasmon_and_onset": "none, as they are those of the mean ε", "lowest_plasmon_eV": 12.26, "interband_onset_eV": null, "reflectance_percent": {"450 nm": 80, "550 nm": 80, "633 nm": 84, "650 nm": 83}, "permittivity_at_633_nm": {"ε1": -32, "ε2": 21}, "interband_ε2": {"0.5 eV": 109, "0.75 eV": 83, "1 eV": 58, "1.25 eV": 48, "1.5 eV": 38, "2 eV": 18, "3 eV": 7.1, "5 eV": 3.6}, "plasmonic_quality_−ε1/ε2_at_633_nm": 1.6, "colour_CIELAB": {"L*": 92, "a*": 2, "b*": 1, "C*": 2}, "sunlight_absorbed_by_an_opaque_piece_percent": 18, "daylight_through_a_10_nm_film_percent": 17, "width_of_hyperbolic_range_eV": 0.0, "absorption_of_a_small_sphere_in_water_um2_per_um3": {"400 to 700 nm": 8.1, "700 to 1350 nm": 1.9}, "mean_interband_ε2_from_800_to_2500_nm": 64}, "ground_state": {"method": "r²SCAN", "program": "dft", "energy_above_hull_meV_per_atom": 81, "magnetic_order": "none"}, "notes_on_the_results": {"notes": ["The free electrons' plasma energy is 7.30 eV (7.2 across c and 7.6 along c). With the transitions between bands, the lowest plasmon lies at 12.26 eV, where the mean ε₁ rises through zero and ε₂, with the free electrons' part, is 1.4.", "The mean ε₂ of the transitions between bands is already over 1 at 0.3 eV, the lowest energy that is looked at, so no onset is given. A clear window, in which it stays under 1 just above the plasmon, is looked for only where the plasmon lies under 5 eV.", "The absorption of a small sphere of it in water has no strong, clear peak between 0.5 and 5 eV, but rises to 146 μm² per μm³ by 5 eV. The sphere's plasmon needs ε₁ near −3.5 and a small ε₂."]}, "run_times": {"this_property": ["r²SCAN single point with independent-particle optics (10 atoms, 324 k-points, 132 bands, k·p interpolation between the k-points): 95 s on 4 vCPUs (Intel Xeon)."]}}